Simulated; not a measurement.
{"formula": "Ba2YGaTe5", "space_group": "Cmc2_1", "property": "the gap and the moments in a hybrid functional", "method": {"name": "a hybrid functional, starting from the crystal as relaxed in r²SCAN+rVV10", "program": "dft", "settings": {"hybrid": "r2SCAN0"}, "run_in": "r²SCAN0", "as_run": ["The DFT code calculated the crystal as relaxed in r²SCAN+rVV10, with no atom moved, in r²SCAN0, which has 25% exact exchange at every range, with the rest of exchange and correlation from r²SCAN."], "in_general": "Bands and any moments are made self-consistent in the hybrid from the ground state's magnetic order, with atoms held and without spin–orbit coupling. The less a crystal screens, the more exact exchange it needs. In our tests against 125 nonmagnetic solids' measured gaps, HSE06 was mostly nearer where PBE0 gave under 5 eV, which averaged 0.5 too wide. PBE0 was nearer above. Beyond 6.5 eV both fell short. The DFT code gives the levels and the moments, and our own scripts find the band edges among them.", "caveats": ["Spin–orbit coupling, which is left out, may narrow this gap. In our tests on 257 tellurides, pooled over methods from PBE and r²SCAN to hybrids and G₀W₀, it took 0.2 eV off the gap in the median, and up to 0.6."]}, "notes": ["The DFT code calculated the crystal as relaxed in r²SCAN+rVV10, with no atom moved, in r²SCAN0, which has 25% exact exchange at every range, with the rest of exchange and correlation from r²SCAN."], "values": {"band_gap_by_r²SCAN0_in_eV": 1.88}, "structure": {"cell": {"a": 4.467, "b": 20.16, "c": 14.149}, "sites": [["Ba", "4a", 0, 0.1215, 0], ["Ba", "4a", 0, 0.1268, 0.3612], ["Y", "4a", 0, 0.204, 0.6625], ["Ga", "4a", 0, 0.4405, 0.2609], ["Te", "4a", 0, 0.0439, 0.653], ["Te", "4a", 0, 0.2969, 0.0175], ["Te", "4a", 0, 0.3126, 0.3168], ["Te", "4a", 0, 0.3518, 0.6795], ["Te", "4a", 0, 0.4984, 0.9207]], "relaxed_in": "r²SCAN+rVV10", "starting_structure": "a measured one from the Crystallography Open Database"}, "notes_on_the_results": {"notes": ["Band gap (r²SCAN0): 1.88 eV, direct, at Γ. Spin–orbit coupling, which is left out, may narrow this gap. In our tests on 257 tellurides, pooled over methods from PBE and r²SCAN to hybrids and G₀W₀, it took 0.2 eV off the gap in the median, and up to 0.6. r²SCAN+rVV10's own gap is 0.70 eV, and direct."]}, "run_times": {"this_calculation": ["r²SCAN0 single point (18 atoms, 24 k-points): 47 s on 32 vCPUs (AMD EPYC).", "r²SCAN0 single point with band energies (18 atoms, 24 k-points, bands at 3 k-points): 64 s on 32 vCPUs (AMD EPYC).", "Together these used 59 vCPU-minutes."]}}